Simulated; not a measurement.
{"formula": "InSbS3", "space_group": "Pnma", "property": "dielectric response", "method": {"name": "r²SCAN perturbation theory for the field, and r²SCAN+rVV10 finite displacements for the vibrations, at 0 K", "program": "dft", "known_error": "In our tests against measurements, in r²SCAN, electronic permittivities of main-group and closed-shell compounds were typically 4% too high (65 crystals), and static ones from 20 to 40 were 16% off (20, mostly measured at room temperature)."}, "notes": ["The indices and the reflectance, at normal incidence, hold well below the gap and above the vibrations, and the polarisability is by Clausius and Mossotti's relation. A single permittivity is a mean over directions, and the single index and the reflectance follow from the mean electronic permittivity. The principal indices are listed lowest first, and the birefringence is their spread.", "Tensors have x along a and y in the plane of a and b, and a Born tensor is that of the atom at its site's listed position, with a row for each direction of the field. An element's sites are numbered in the structure's order.", "The listed frequencies are harmonic, at Γ and transverse, with each degenerate set given once. Stability away from Γ wasn't calculated.", "The values leave out spin–orbit coupling.", "The remaining notes are on the crystal's structure and ground state.", "The gap in r²SCAN+rVV10 is typically 20 to 30% too narrow, by our tests."], "caution": "The crystal's structure or ground state is in some doubt; see the notes after the results.", "values": {"static_permittivity": 26.7, "electronic_permittivity": 8.43, "ionic_permittivity": 18.2, "refractive_index": 2.9, "principal_refractive_indices": [2.743, 2.925, 3.033], "birefringence": 0.289, "reflectance_below_the_gap": 0.238, "electronic_polarisability_Å3_per_formula_unit": 20.1, "static_permittivity_tensor": [[15.7, 0, 0], [0, 28.3, 0], [0, 0, 36.0]], "electronic_permittivity_tensor": [[7.53, 0, 0], [0, 9.2, 0], [0, 0, 8.55]], "born_charges_e": [{"site": "In", "mean": 3.64, "tensor": [[4.5, 0, 0.73], [0, 4.12, 0], [0.3, 0, 2.31]]}, {"site": "Sb", "mean": 4.0, "tensor": [[2.14, 0, 0.08], [0, 4.92, 0], [-0.12, 0, 4.93]]}, {"site": "S1", "mean": -2.63, "tensor": [[-2.36, 0, -0.2], [0, -2.31, 0], [-0.21, 0, -3.22]]}, {"site": "S2", "mean": -2.75, "tensor": [[-2.55, 0, -0.32], [0, -2.98, 0], [0.14, 0, -2.71]]}, {"site": "S3", "mean": -2.26, "tensor": [[-1.72, 0, 0.08], [0, -3.75, 0], [0.31, 0, -1.31]]}], "infrared_active_frequencies_cm-1": [31, 38, 50, 74, 74, 125, 127, 144, 178, 190, 212, 214, 241, 242, 243, 262, 267, 283, 285, 307, 319, 323], "permittivity_that_each_adds": [0.11, 0.07, 7.46, 0.02, 0.27, 0.29, 0.04, 4.8, 0.0, 1.21, 1.54, 0.52, 0.02, 0.29, 0.91, 0.01, 0.64, 0.01, 0.0, 0.04, 0.0, 0.0], "other_optical_frequencies_cm-1": [36, 53, 56, 58, 58, 68, 70, 73, 78, 78, 79, 90, 144, 156, 157, 186, 190, 192, 205, 223, 229, 234, 234, 241, 242, 246, 250, 259, 277, 288, 290, 302, 303, 317, 323], "highest_polar_longitudinal_frequency_cm-1": 324}, "structure": {"cell": {"a": 9.325, "b": 3.824, "c": 13.277}, "sites": [["In", "4c", 0.1526, 0.25, 0.0438], ["Sb", "4c", 0.0268, 0.25, 0.6505], ["S", "4c", 0.001, 0.25, 0.8833], ["S", "4c", 0.1587, 0.25, 0.484], ["S", "4c", 0.3095, 0.25, 0.2082]], "relaxed_in": "r²SCAN+rVV10", "starting_structure": "a calculated one from the Materials Project"}, "ground_state": {"method": "r²SCAN+rVV10", "program": "dft", "energy_above_hull_meV_per_atom": 0, "magnetic_order": "none"}, "notes_on_the_results": {"notes": ["Of the 18.2 that the ions add to the mean permittivity, 7.46 comes from the vibration at 50 cm⁻¹ (kinetic energy 48% Sb, 32% In and 20% S), 4.80 from that at 144 cm⁻¹ (84% S and 12% Sb) and 1.54 from that at 212 cm⁻¹ (85% S and 12% In). The lowest vibration that adds 0.1 or more is at 31 cm⁻¹ (39% Sb, 34% In and 27% S), and adds 0.11. The polar vibrations' mean frequency, weighted by what each adds and taken over inverse squares, is 72 cm⁻¹.", "The lowest optical vibration's kinetic energy is 39% Sb, 34% In and 27% S, and the highest one's 80% S and 12% In.", "The structure's symmetry forbids piezoelectricity.", "The remaining notes are on the crystal's structure and ground state.", "Learned potentials relaxed some other structures of this formula and put them higher, and DFT didn't calculate them, so one may still be lower."]}, "run_times": {"this_property": ["r²SCAN+rVV10 finite-difference Γ-point phonons with their ground state (20 atoms, 36 k-points): 6.7 min on 16 vCPUs (AMD EPYC).", "r²SCAN DFPT permittivity and Born charges with their ground state (20 atoms, 36 k-points, 336-point k-mesh for the field's response in a reduced basis): 6.6 min on 16 vCPUs (AMD EPYC).", "Together these used 3.5 vCPU-hours."]}}